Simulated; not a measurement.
{"material": "amorphous Bi₆₁Zr₃₁Ba₈ oxide", "family": "optical oxide films and glasses", "design": {"base": "Bi", "second": "Zr", "second_percent": 31, "third": "Ba", "third_percent": 8, "fourth": null, "fourth_percent": 0}, "nominal_atomic_percent": {"Ba": 3.06, "Bi": 23.33, "O": 61.76, "Zr": 11.85}, "method": "One cell of this glass, which learned potentials quenched from the melt and DFT then relaxed. One cell's values scatter about the glass's. Springs kept the hot anions from pairing. So fast a quench leaves more disorder than a real glass has, and the composition may really crystallise or unmix. VASP then calculated the cells in r²SCAN+rVV10 at one k-point, without spin. A learned potential proposes how the ions follow a strain or a field, and directions in which it slides are pinned. That can leave one cell's modulus a fifth too high. The moduli are Voigt's averages, an upper bound. Neighbours are counted within 1.32 times the cation's usual distance to its three nearest anions, and their means are over the cations. The mean bond length averages each kind of bond's median. The formation energy is from the elements' crystals and molecules, with no correction. The electrons' responses are plain r²SCAN's. The spectrum is of independent electrons on a finer mesh, with the empty bands raised by HSE06's shift. Tauc's line is fitted where α is 30,000 to 200,000 per cm, and no gap is given where it ends well below the cells' lowest transitions. The index is at 633 nm, from ε∞ in a finite field, with that spectrum's dispersion.", "check_against_measurements": {"summary": "Against measurements on dense films and bulk glasses of oxides and oxynitrides, this method's mean error, and its root-mean-square error in a change, were: density 1% low and 5% (45 cases); Young's modulus 18% low and 21% (29 cases); index 1% high and 3% (34 cases); dielectric constant κ 3% low and 37% (76 cases); Tauc gap 13% low and 23% (31 cases, and 1 with no value). Over amorphous materials of all sorts, they were 1% high and 2% for 50 bond lengths, and 1% high and 13% for 53 coordination numbers. No formation energy or thermal conductivity was compared.", "properties": {"density": {"bar": "met", "least_change_taken_as_resolved": "12%"}, "Young's modulus": {"bar": "missed, with an error in a change of 21% (23% among films), against a bar of 11% and 64% for predicting no change", "least_change_taken_as_resolved": "26%"}, "refractive index": {"bar": "missed, with an error in a change of 4.1% among films, against a bar of 3.5% and 19% for predicting no change", "least_change_taken_as_resolved": "7%"}, "dielectric constant κ": {"bar": "missed, with an error in a change of 37% (45% among films), against a bar of 15% and 90% for predicting no change", "least_change_taken_as_resolved": "57%"}, "Tauc gap": {"bar": "missed, with an error in a change of 23%, against a bar of 9% and 39% for predicting no change", "least_change_taken_as_resolved": "26%"}, "mean bond length": {"bar": "missed, with an error in a change of 2.7% among films, against a bar of 2% and 22% for predicting no change", "least_change_taken_as_resolved": "4%"}, "mean coordination number": {"bar": "missed, with an error in a change of 13% (15% among films), against a bar of 10% and 69% for predicting no change", "least_change_taken_as_resolved": "17%"}}}, "known_limit": "In the comparison with measurements, five of nine films with much La or Zr had a calculated κ of 1.6 to 1.8 times the measured one, though two of LaLuO₃ had a third too little. So a rise in κ that comes from adding either may not be real.", "atoms_in_the_cell": {"Ba": 3, "Bi": 24, "O": 63, "Zr": 12}, "density_g_per_cm3": 7.716, "youngs_modulus_gpa": 70.517, "mean_coordination": 5.667, "mean_bond_length_angstrom": 2.29, "formation_energy_ev_per_atom": -2.247, "bulk_modulus_gpa": 60.38, "shear_modulus_gpa": 27.011, "hse06_gap_between_levels_at_gamma_ev": 3.434, "failures": ["It gave no response to a field. The electrons didn't reach self-consistency."], "structure_from_the_learned_potential": {"cubic_cell_side_angstrom": 11.868, "positions_angstrom": {"Ba": [[9.213, 4.697, 7.95], [10.496, 9.607, 8.597], [3.459, 7.035, 3.939]], "Bi": [[0.004, 1.084, 10.293], [2.32, 9.727, 9.989], [0.785, 0.817, 3.402], [5.987, 8.894, 1.795], [9.297, 2.931, 4.008], [8.048, 8.549, 5.853], [1.757, 7.096, 7.468], [10.891, 1.046, 7.102], [3.009, 11.462, 1.19], [11.443, 9.869, 0.709], [3.068, 2.978, 11.78], [7.03, 1.654, 6.731], [8.898, 11.326, 4.042], [6.562, 5.082, 5.393], [6.032, 5.11, 1.717], [10.708, 6.244, 5.125], [0.396, 4.311, 2.489], [6.088, 9.47, 9.716], [11.776, 9.571, 5.026], [6.328, 1.468, 1.343], [5.253, 11.006, 4.39], [8.64, 7.658, 11.097], [0.331, 6.498, 11.272], [2.456, 0.501, 6.528]], "O": [[4.819, 3.249, 2.002], [4.651, 6.895, 1.474], [9.227, 5.708, 0.915], [1.59, 6.091, 5.62], [1.6, 10.896, 2.683], [6.29, 7.298, 5.512], [10.25, 1.144, 4.535], [4.409, 9.367, 3.183], [1.675, 2.597, 10.124], [11.477, 3.834, 4.399], [2.058, 1.498, 1.342], [6.404, 3.932, 8.263], [6.777, 1.779, 10.252], [6.492, 11.529, 9.177], [8.221, 9.701, 10.168], [0.332, 8.542, 6.827], [4.436, 3.133, 9.8], [6.89, 10.29, 3.301], [7.402, 3.332, 0.54], [0.044, 8.634, 10.722], [11.087, 2.521, 8.786], [2.384, 4.489, 7.991], [2.887, 1.195, 4.549], [10.288, 2.849, 1.647], [4.89, 5.491, 6.778], [9.395, 0.208, 8.608], [1.147, 2.109, 6.697], [1.511, 10.973, 11.519], [3.448, 3.435, 5.874], [9.101, 7.081, 6.837], [11.742, 4.482, 7.097], [4.228, 1.197, 11.55], [5.126, 4.989, 3.898], [3.47, 8.199, 6.48], [2.208, 3.993, 3.704], [10.861, 11.666, 2.183], [5.033, 0.846, 3.156], [3.585, 8.821, 11.411], [7.344, 0.049, 5.381], [0.739, 11.525, 5.407], [0.193, 6.124, 9.226], [6.588, 7.649, 11.324], [5.294, 5.022, 11.474], [8.93, 5.56, 4.083], [7.869, 11.845, 0.38], [9.839, 8.131, 4.191], [4.561, 7.209, 9.215], [8.722, 2.835, 6.194], [5.921, 2.734, 5.209], [4.45, 1.623, 7.671], [3.792, 11.147, 9.474], [10.109, 10.357, 6.007], [11.429, 6.261, 2.923], [0.368, 11.762, 8.525], [2.419, 6.047, 11.165], [10.357, 11.243, 11.408], [11.269, 4.306, 10.914], [9.454, 8.502, 1.024], [8.209, 1.219, 2.677], [6.6, 8.762, 7.76], [8.316, 4.682, 10.271], [9.488, 1.842, 11.106], [7.255, 7.397, 2.624]], "Zr": [[1.482, 4.004, 5.806], [9.589, 0.89, 1.088], [9.202, 6.981, 2.519], [6.489, 3.78, 10.324], [0.597, 4.06, 8.987], [9.466, 3.909, 11.803], [4.182, 2.783, 3.998], [4.889, 0.961, 9.572], [4.231, 6.866, 11.251], [8.256, 0.172, 10.217], [4.298, 3.713, 7.763], [5.081, 7.441, 7.282]]}}, "structure_relaxed_by_dft": {"cubic_cell_side_angstrom": 11.746, "positions_angstrom": {"Ba": [[9.123, 4.683, 7.868], [10.368, 9.412, 8.471], [3.383, 7.017, 3.848]], "Bi": [[0.02, 1.005, 10.155], [2.215, 9.591, 9.833], [0.865, 0.832, 3.403], [5.93, 8.865, 1.733], [9.182, 2.929, 3.973], [7.947, 8.519, 5.774], [1.711, 6.943, 7.386], [10.764, 0.983, 6.931], [3.028, 11.277, 1.165], [11.372, 9.757, 0.76], [3.044, 2.976, 11.697], [6.969, 1.645, 6.723], [8.814, 11.194, 3.993], [6.526, 5.065, 5.361], [5.997, 5.11, 1.732], [10.662, 6.175, 5.139], [0.37, 4.274, 2.395], [5.975, 9.375, 9.652], [11.662, 9.463, 4.9], [6.257, 1.449, 1.295], [5.167, 10.908, 4.395], [8.565, 7.544, 10.974], [0.292, 6.426, 11.174], [2.431, 0.43, 6.61]], "O": [[4.755, 3.241, 1.944], [4.587, 6.853, 1.461], [9.195, 5.682, 0.883], [1.55, 6.001, 5.478], [1.587, 10.727, 2.664], [6.166, 7.286, 5.39], [10.195, 1.144, 4.483], [4.31, 9.338, 3.096], [1.692, 2.536, 9.994], [11.336, 3.819, 4.331], [2.072, 1.462, 1.39], [6.361, 3.866, 8.154], [6.716, 1.753, 10.186], [6.431, 11.413, 9.035], [8.13, 9.597, 10.072], [0.196, 8.292, 6.658], [4.386, 3.106, 9.713], [6.811, 10.174, 3.286], [7.344, 3.328, 0.545], [0.093, 8.575, 10.575], [10.946, 2.5, 8.685], [2.351, 4.51, 7.917], [2.888, 1.14, 4.577], [10.237, 2.827, 1.679], [4.835, 5.488, 6.753], [9.357, 0.146, 8.527], [1.157, 2.106, 6.704], [1.482, 10.887, 11.376], [3.433, 3.446, 5.796], [8.986, 7.048, 6.801], [11.612, 4.482, 6.978], [4.201, 1.169, 11.461], [5.073, 4.954, 3.856], [3.355, 8.192, 6.365], [2.174, 3.823, 3.616], [10.747, 11.482, 2.195], [4.977, 0.855, 3.119], [3.447, 8.727, 11.35], [7.246, 0.022, 5.359], [0.736, 11.413, 5.401], [0.094, 6.055, 9.113], [6.502, 7.523, 11.194], [5.213, 4.974, 11.355], [8.812, 5.514, 4.055], [7.786, 11.666, 0.402], [9.744, 8.119, 4.163], [4.436, 7.229, 9.11], [8.719, 2.765, 6.187], [5.917, 2.741, 5.166], [4.392, 1.603, 7.568], [3.754, 11.019, 9.36], [10.021, 10.309, 5.949], [11.321, 6.247, 2.905], [0.483, 11.558, 8.387], [2.363, 5.9, 11.047], [10.261, 11.115, 11.306], [11.235, 4.232, 10.868], [9.399, 8.443, 1.012], [8.133, 1.22, 2.656], [6.511, 8.715, 7.683], [8.253, 4.681, 10.179], [9.396, 1.818, 11.003], [7.181, 7.351, 2.565]], "Zr": [[1.448, 3.919, 5.692], [9.504, 0.848, 1.09], [9.141, 6.939, 2.516], [6.433, 3.752, 10.232], [0.578, 3.978, 8.906], [9.392, 3.856, 11.686], [4.154, 2.748, 3.943], [4.831, 0.945, 9.478], [4.148, 6.792, 11.132], [8.191, 0.121, 10.11], [4.233, 3.709, 7.681], [4.976, 7.454, 7.16]]}}, "run_times": ["melt and quench on the learned potential PET-MAD-S 1.6 (with VASP's single points, to correct its pressure), 6 runs (97 to 102 atoms): 8,204 to 10,113 s each on 4 vCPUs (AMD EPYC).", "r²SCAN+rVV10 relaxation in VASP, 6 runs (97 to 102 atoms): 480 to 3,542 s each on 16 vCPUs (AMD EPYC, Intel Xeon).", "r²SCAN response to a field in VASP, 2 runs (97 to 102 atoms): 2,500 to 3,489 s each on 16 vCPUs (AMD EPYC, Intel Xeon).", "r²SCAN+rVV10 force constants in VASP (102 atoms): 774 s on 16 vCPUs (AMD EPYC).", "r²SCAN+rVV10 elastic constants in VASP, 6 runs (97 to 102 atoms): 1,030 to 1,699 s each on 16 vCPUs (AMD EPYC, Intel Xeon).", "HSE06 levels in VASP, 4 runs (97 to 102 atoms): 222 to 403 s each on 16 vCPUs (AMD EPYC, Intel Xeon).", "r²SCAN optical spectrum in VASP, 4 runs (97 to 102 atoms): 557 to 1,676 s each on 16 vCPUs (AMD EPYC, Intel Xeon).", "r²SCAN response to a field in VASP, with no result, 2 runs: 3,245 to 5,184 s each on 16 vCPUs (AMD EPYC, Intel Xeon).", "a step, with no result: 3,471 s on 16 vCPUs (AMD EPYC)."]}